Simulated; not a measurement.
{"formula": "Ge3SeS2", "space_group": "P2_1/m", "property": "surface energy and band edges", "of": {"face": "(0 0 1)", "terminations": ["S, with Ge at 1.29 Å beneath it as cut", "Se, with Ge at 1.42 Å beneath it as cut"]}, "method": {"name": "r²SCAN+rVV10 on a slab, with HSE06 for the band edges that are marked so", "program": "dft", "known_error": "In our tests on ten faces, ionisation energies were on average 0.4 eV off in HSE06 and 0.8 in r²SCAN, and up to 1.1 and 1.7 too low (MgO), and seven faces' affinities 0.3 and 0.4 eV off on average, and up to 0.9 and 1.2; the surface energy is untested."}, "notes": ["Layers, chains or molecules can stay where the learned potential left them, with forces under the limit, so the outer atoms' moves are unsure.", "The cut breaks only long contacts, 4.7 Ge–Se (3.22 Å) per nm², for the two new faces together.", "The slab's two sides differ, so its energy and stress are their means, and any pair of numbers is in the order of the terminations.", "The slab is bare and stoichiometric. A learned potential (PET-OMat) chose its cut and starting positions, from which r²SCAN+rVV10 relaxed it, with its middle held. A reconstruction may have been missed."], "caution": "The crystal's structure or ground state is in some doubt; see the notes after the results.", "values": {"mean_surface_energy_J_per_m2": 0.29, "ionisation_energy_eV": [5.12, 4.91], "electron_affinity_eV": [4.52, 4.32], "ionisation_energy_hse06_eV": [5.26, 5.06], "electron_affinity_hse06_eV": [4.37, 4.16], "mean_tensile_surface_stress_averaged_over_directions_N_per_m": 0.5, "outer_atoms_move_out_from_slab_middle_A": [{"S": -0.06}, {"Se": 0.04}]}, "structure": {"cell": {"a": 5.785, "b": 3.664, "c": 12.435, "beta": 98.87}, "sites": [["Ge", "2e", 0.1215, 0.25, 0.1519], ["Ge", "2e", 0.255, 0.25, 0.4931], ["Ge", "2e", 0.3393, 0.25, 0.8312], ["Se", "2e", 0.5227, 0.25, 0.2841], ["S", "2e", 0.7333, 0.25, 0.9491], ["S", "2e", 0.9478, 0.25, 0.6117]], "relaxed_in": "r²SCAN+rVV10", "starting_structure": "a calculated one from the Alexandria database", "slab": {"atoms": 24, "thickness_A": 24.6, "surface_cell": {"a": 3.66, "b": 5.79, "gamma": 90.0}}}, "ground_state": {"method": "r²SCAN+rVV10", "program": "dft", "energy_above_hull_meV_per_atom": 64, "magnetic_order": "none"}, "notes_on_the_results": {"notes": ["Another cut of this face gives 0.3 J/m².", "The remaining notes are on the crystal's structure and ground state.", "At its size, the gap in r²SCAN+rVV10 is typically 20 to 40% too narrow, by our tests, and can be under half the real one."]}, "run_times": {"this_property": ["The learned potential PET-OMat, first guess at the structure, which DFT may not use (12 atoms): 12 s on 4 vCPUs (AMD EPYC).", "The learned potential PET-OMat, screening and relaxations of candidate slabs, 3 runs (at most 128 atoms): from 30 s (1 face) to 4.3 min (13 faces) on 16 vCPUs, summing to 5.8 min.", "r²SCAN+rVV10 relaxation in a fixed cell, 8 runs (cell with vacuum): from 13 s (12 atoms, 28 k-points, 7 steps) to 65 s (60 atoms, 14 k-points, 6 steps) on 16 vCPUs (AMD EPYC), summing to 4.2 min.", "r²SCAN+rVV10 single point, 10 runs: from 8 s (12 atoms, 144 k-points) to 42 s (60 atoms, 16 k-points, cell with vacuum) on 16 vCPUs (AMD EPYC), summing to 3.0 min.", "r²SCAN+rVV10 single point, 6 runs: from 10 s (12 atoms, 15 k-points, cell with vacuum) to 31 s (24 atoms, 10 k-points, cell with vacuum) on 4 vCPUs (AMD EPYC), summing to 1.8 min.", "r²SCAN+rVV10 single point with band energies, 4 runs (cell with vacuum): from 22 s (24 atoms, 40 k-points, bands at 33 k-points) to 74 s (60 atoms, 16 k-points, bands at 21 k-points) on 16 vCPUs (AMD EPYC), summing to 2.7 min.", "r²SCAN+rVV10 single point with band energies (12 atoms, 70 k-points, bands at 1 k-point): 10 s on 4 vCPUs (AMD EPYC).", "HSE06 single point with band energies (12 atoms, 70 k-points, bands at 6 k-points): 30 s on 16 vCPUs (AMD EPYC).", "HSE06 single point, 4 runs (cell with vacuum): from 17 s (12 atoms, 15 k-points) to 2.0 min (36 atoms, 10 k-points) on 16 vCPUs (AMD EPYC), summing to 3.7 min.", "Together these used 5.5 vCPU-hours.", "These runs were for 4 cuts of its faces together."]}}